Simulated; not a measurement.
{"formula": "RuIrP", "space_group": "F-43m", "property": "Mössbauer parameters", "of": {"nucleus": "99Ru"}, "method": {"name": "r²SCAN", "program": "dft", "known_error": "In our tests its isomer shifts missed 11 measured ones by 0.06 mm/s on average, of a range of 1.9."}, "notes": ["The parameters are for atoms at rest. Velocities are for the γ ray of 89.4 keV.", "The isomer shift is against Ru metal, from the density at the nucleus by a straight line that is fitted to the measured shifts of 11 sites. Four of those are complex ions, which we calculated in salts of our own choice.", "The values leave out spin–orbit coupling."], "values": {"sites": {"Ru": {"isomer_shift_mm_per_s": -0.5, "quadrupole_coupling_mm_per_s": 0}}}, "structure": {"cell": {"a": 5.528}, "sites": [["Ru", "4a", 0, 0, 0], ["Ir", "4b", 0.5, 0.5, 0.5], ["P", "4c", 0.25, 0.25, 0.25]], "relaxed_in": "r²SCAN", "starting_structure": "a calculated one from the Alexandria database"}, "ground_state": {"method": "r²SCAN", "program": "dft", "energy_above_hull_meV_per_atom": 50, "magnetic_order": "none"}, "notes_on_the_results": {"notes": ["By Löwdin's projections, Ru's d orbitals hold 7.48 electrons. These counts move charge from anions to cations, so they compare only between sites with like neighbours, and to about 0.03 electron."]}, "run_times": {"this_property": ["r²SCAN single point with electric field gradients, 2 runs (3 atoms): 11 s (21×21×21 k-mesh) and 19 s (29×29×29 k-mesh) on 4 vCPUs (AMD EPYC).", "r²SCAN single point (3 atoms, 17×17×17 k-mesh): 8 s on 4 vCPUs (AMD EPYC).", "Together these used 2.5 vCPU-minutes."]}}